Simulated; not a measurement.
{"formula": "HfO2", "space_group": "P2_1/c", "property": "a dopant's or impurity's charge states, levels and formation energy", "of": {"defect": "interstitial Al"}, "series": ["Guests between the atoms in HfO2 (P2_1/c)", "Al between the atoms in different crystals"], "results": {"r²SCAN": {"method": {"name": "r²SCAN supercell at one k-point, searched from several starting structures in PBEsol, with more supplied afterwards, corrected for its size, and set against HSE06's band edges, with the energies of the states that are stable or nearly so from a larger supercell of 144 atoms", "program": "VASP 6.6.1 for the supercells and the alignment of the band edges, and our DFT code for the host's permittivities, gap in HSE06 and competing phases, with our own scripts for the search, the relaxations and the size correction", "known_error": "As it's run here, against 10 measured levels of interstitials (all in Si or Ge), this method was 0.08 eV off on average, or 7% of the gap (18% at worst), where guessing mid-gap is 27% off. Any that it didn't find in the gap (2) count as at its edge. That passed our mark. The tests of the method as it's run here weren't blind: the calculation, and our rules for which values count, were refined after results on those cases had been seen, though nothing was fitted to them. Formation energies were checked only for 8 interstitial 3d metals in Si, and were 0.43 eV (16%) from measured ones on average, and mostly too low.", "formation_energies": "They are VASP's, all lowered by 0.07 eV, which is our DFT code's difference from it on single points at a charge of +3, each with its own elements. That is because VASP's PAW files here are lighter. At a charge of −1 the shifted energy still lies about 0.12 eV below our DFT code's."}, "values": {"host_band_gap_in_HSE06_eV": 5.68, "stable_charges": [3, 1, 0, -1], "transition_levels": [{"charges": "+3/+1", "above_valence_band_eV": 4.37, "below_conduction_band_eV": 1.31}, {"charges": "+1/0", "above_valence_band_eV": 5.14, "below_conduction_band_eV": 0.55}, {"charges": "0/-1", "above_valence_band_eV": 5.38, "below_conduction_band_eV": 0.3}], "formation_energy_with_fermi_level_at_valence_band_top_eV": {"+3": -8.56, "+2": -4.02, "+1": 0.19, "0": 5.32, "-1": 10.71}, "formation_energy_with_fermi_level_in_mid_gap_eV": -0.03, "growth_for_these_energies": {"favours_the_defect": "most", "chemical_potentials_from_elements_at_0_K_eV": {"Al": -0.35}, "in_equilibrium_with": ["solid HfAl₂ from the Materials Project", "solid Al₂O₃ from the Materials Project"]}, "unpaired_electrons": {"+3": 0, "+1": 0, "0": 1, "-1": 0}, "capture_of_a_carrier": {"charge_before": 1, "captures": "hole", "zero_phonon_line_eV": 4.21, "relaxation_energy_eV": 1.54, "mean_phonon_energy_meV": null, "huang_rhys_factor": null, "classical_barrier_to_nonradiative_capture_eV": null, "emission_peak_if_radiative_eV": 2.67, "emission_width_at_300_K_eV": null}}, "bader_charges": {"method": "Bader's partition of r²SCAN's density in our DFT code, on VASP's structures and spins, in units of e. They are usually much smaller than formal charges.", "by_the_cell's_charge": {"+3": {"guest": 2.56, "nearest_neighbours": [{"element": "O", "count": 5, "mean_charge": -1.49, "in_the_perfect_crystal": -1.35}]}, "+1": {"guest": 1.7, "nearest_neighbours": [{"element": "O", "count": 4, "mean_charge": -1.5, "in_the_perfect_crystal": -1.36}]}, "0": {"guest": 1.73, "nearest_neighbours": [{"element": "O", "count": 4, "mean_charge": -1.51, "in_the_perfect_crystal": -1.36}]}, "−1": {"guest": 1.74, "nearest_neighbours": [{"element": "O", "count": 4, "mean_charge": -1.48, "in_the_perfect_crystal": -1.34}]}}}, "second_code": {"method": "Our DFT code repeated the stable states in r²SCAN as single points on VASP's structures and spins, with its own PAW files and its own energies of the elements. It then searched each for a lower electronic state, with the spin free and the atoms held. The structures, the band edges, any change in a larger supercell and any hydrogen-like estimate are taken from the first calculation, so those aren't checked.", "levels_above_valence_band": {"(+3/+1)": {"VASP_eV": 4.37, "dft_eV": 4.42, "difference_as_percent_of_the_gap": 0.8}, "(+1/0)": {"VASP_eV": 5.14, "dft_eV": 5.15, "difference_as_percent_of_the_gap": 0.3}, "(0/−1)": {"VASP_eV": 5.38, "dft_eV": 5.39, "difference_as_percent_of_the_gap": 0.2}}, "formation_energy_from_the_elements_in_mid_gap": {"VASP_eV": -0.31, "dft_eV": -0.38, "difference_as_percent": -23.8}, "search_by_charge": {"+3": "It found no state more than 0.05 eV lower.", "+1": "It found no state more than 0.05 eV lower.", "0": "It found no state more than 0.05 eV lower.", "−1": "It found no state more than 0.05 eV lower."}}, "g0w0": {"method": "Our DFT code ran G₀W₀ from r²SCAN, without spin–orbit coupling, on the host's own cell, with a k-mesh of 3×3×3, and on the defect's closed shells, with the supercell's 72 sites and one k-point. A closed shell's quasiparticle gives the level with the atoms held, and our own code corrects that for the cell's size, taking its charge as a point. VASP's energy of the relaxation that follows is added where an electron leaves, and subtracted where one arrives. A level that takes several electrons at once is the mean of its steps. These levels weren't converged in the cell's size or checked against measurements, and a d or f level can depend strongly on the functional from which G₀W₀ starts.", "host's_gap_eV": 6.11, "levels": {"(+3/+1)": {"r²SCAN's_level_as_percent_of_HSE06's_gap": 77, "G₀W₀'s_level_above_its_valence_band_eV": 4.65, "as_percent_of_its_gap": 76, "steps": [{"from_charge": 3, "to_charge": 2, "G₀W₀'s_level_with_the_atoms_held_eV": 5.64, "r²SCAN's_relaxation_energy_eV": 0.68, "change_in_a_larger_supercell_eV": 0.03}, {"from_charge": 1, "to_charge": 2, "G₀W₀'s_level_with_the_atoms_held_eV": 2.79, "r²SCAN's_relaxation_energy_eV": 1.54, "change_in_a_larger_supercell_eV": -0.02}]}, "(+1/0)": {"r²SCAN's_level_as_percent_of_HSE06's_gap": 90, "G₀W₀'s_level_above_its_valence_band_eV": 5.57, "as_percent_of_its_gap": 91, "steps": [{"from_charge": 1, "to_charge": 0, "G₀W₀'s_level_with_the_atoms_held_eV": 5.97, "r²SCAN's_relaxation_energy_eV": 0.38, "change_in_a_larger_supercell_eV": -0.03}]}, "(0/−1)": {"r²SCAN's_level_as_percent_of_HSE06's_gap": 95, "G₀W₀'s_level_above_its_valence_band_eV": 5.62, "as_percent_of_its_gap": 92, "steps": [{"from_charge": -1, "to_charge": 0, "G₀W₀'s_level_with_the_atoms_held_eV": 4.3, "r²SCAN's_relaxation_energy_eV": 1.17, "change_in_a_larger_supercell_eV": 0.14}]}}}}, "HSE06": {"method": {"name": "HSE06 supercell at one k-point, with the atoms relaxed from where r²SCAN left them after a search in PBEsol, and from the structures that were supplied afterwards, and corrected for its size, with r²SCAN's changes of energy in a larger supercell of 144 atoms", "program": "Our DFT code, after the semilocal runs in VASP 6.6.1, with our own scripts for the search, the relaxations and the size correction", "known_error": "As it's run here, against 9 measured levels of interstitials (all in Si or Ge), this method was 0.13 eV off on average, or 12% of the gap (28% at worst), where guessing mid-gap is 26% off. Any that it didn't find in the gap (2) count as at its edge. That missed our pass mark, since it lacked over a fifth of the levels. It gave no value for 1 more. The tests of the method as it's run here weren't blind: the calculation, and our rules for which values count, were refined after results on those cases had been seen, though nothing was fitted to them."}, "values": {"host_band_gap_eV": 5.72, "stable_charges": [3, 1, 0, -1], "transition_levels": [{"charges": "+3/+1", "above_valence_band_eV": 4.44, "below_conduction_band_eV": 1.29}, {"charges": "+1/0", "above_valence_band_eV": 5.3, "below_conduction_band_eV": 0.42}, {"charges": "0/-1", "above_valence_band_eV": 5.5, "below_conduction_band_eV": 0.23}]}}, "DD-RSH-CAM": {"method": {"name": "DD-RSH-CAM supercell at one k-point, with the atoms relaxed from where r²SCAN left them after a search in PBEsol, and from the structures that were supplied afterwards, and corrected for its size, with r²SCAN's changes of energy in a larger supercell of 144 atoms", "program": "Our DFT code, after the semilocal runs in VASP 6.6.1, with our own scripts for the search, the relaxations and the size correction", "known_error": "As it's run here, against 9 measured levels of interstitials (all in Si or Ge), this method was 0.23 eV off on average, or 20% of the gap (54% at worst), and mostly too high, where guessing mid-gap is 26% off. Any that it didn't find in the gap (2) count as at its edge. That missed our pass mark, since it lacked over a fifth of the levels. It gave no value for 1 more. The tests of the method as it's run here weren't blind: the calculation, and our rules for which values count, were refined after results on those cases had been seen, though nothing was fitted to them."}, "values": {"host_band_gap_eV": 6.84, "stable_charges": [3, 1, 0, -1], "transition_levels": [{"charges": "+3/+1", "above_valence_band_eV": 5.21, "below_conduction_band_eV": 1.64}, {"charges": "+1/0", "above_valence_band_eV": 6.07, "below_conduction_band_eV": 0.77}, {"charges": "0/-1", "above_valence_band_eV": 6.31, "below_conduction_band_eV": 0.54}]}}}, "agreement": "The functionals r²SCAN, HSE06 and DD-RSH-CAM agree that this defect can turn positive (a donor level) or negative (an acceptor level), and that it is stable at a charge of +3, +1, 0 and −1. A level counts here however deep it is, and needn't dope the crystal. Of the levels that can be compared, (+1/0) differs most: r²SCAN, HSE06 and DD-RSH-CAM put it 90%, 93% and 89% of the way up their gaps, and differ by 4% of the gap. These results aren't independent: they share the structures that were supplied, the hybrids otherwise start from r²SCAN's structures and spins, or from each other's, and try no other charge, and r²SCAN takes HSE06's band edges.", "formation_energy_from_the_elements_in_mid_gap": {"about": "The guest comes from its element at 0 K, and any atom that it replaces returns to its own, so no compound limits their chemical potentials. The Fermi level is in the middle of HSE06's gap, and each method has its own lowest charge there. The elements have r²SCAN's structures and magnetic orders in each method, but for weak moments and moves worth under 0.05 eV, and any change that r²SCAN found in a larger supercell is added in each. Unless it's noted otherwise, the r²SCAN and rev-vdW-DF2 values are VASP's, shifted by our DFT code's difference from it on single points in r²SCAN. The HSE06 value comes from the same code and supercells as its levels, with no dispersion forces. The rev-vdW-DF2 value comes from single points in VASP on r²SCAN's structures and spins, at each charge within 0.5 eV of the lowest in r²SCAN. HSE06's and rev-vdW-DF2's formation energies haven't been checked against measurements.", "r²SCAN": {"program": "VASP, shifted towards our DFT code", "charge": 3, "energy_eV": -0.38}, "HSE06": {"program": "our DFT code", "charge": 3, "energy_eV": -0.37, "by_charge_with_fermi_level_at_valence_band_top_eV": {"+3": -8.95, "+1": -0.07, "0": 5.22, "−1": 10.72}}, "rev-vdW-DF2": {"program": "VASP, shifted towards our DFT code", "charge": 3, "energy_eV": -0.15}, "agreement": {"on_the_sign": "they agree", "spread_eV": 0.23, "spread_as_percent_of_the_mean_size": 77}}, "explaining_quantities": {"about": "These are for the first supercell, and the charges that came out stable, except those whose energy is only an estimate. Each functional relaxes from the last one's structure, and stops once it's predicted to gain under 8 meV more (16 in r²SCAN, after its first step), so distances may be a few hundredths of an Å off its own minimum, or still the last one's. One k-point can split bonds that should be equal, by as much as 6% for a soft centre in a narrow gap, and so a splitting of that size doesn't show a real distortion. A guest's move off its site may be false too. Orbitals are Kohn–Sham ones at the supercell's one k-point, which misses the band edges, and count from that functional's own valence-band top with no correction for the cell's charge, so they aren't transition levels. The nearest atoms needn't all be bonded.", "host_band_edges_on_r²SCAN's_structure_with_the_mean_potentials_aligned": {"r²SCAN": {"valence_band_top_eV": 0.0, "conduction_band_bottom_eV": 4.55}, "HSE06": {"valence_band_top_eV": -0.7, "conduction_band_bottom_eV": 4.98}}, "host_static_permittivity_in_r²SCAN_principal_values": [14.6, 18.2, 20.1], "r²SCAN": {"moments_and_shares": "within VASP's atomic spheres", "by_charge": {"+3": {"nearest_atoms_Å": {"O": [1.79, 1.81, 1.86, 1.89, 1.9]}, "largest_move_of_a_host_atom_Å": 0.41, "the_cell's_moment_μB": 0, "highest_filled_orbital": {"eV": -0.19, "percent_on_the_guest": 0}, "lowest_empty_orbital": {"eV": 4.66, "percent_on_the_guest": 0}}, "+1": {"nearest_atoms_Å": {"O": [1.78, 1.82, 1.9, 2.0]}, "largest_move_of_a_host_atom_Å": 0.31, "the_cell's_moment_μB": 0, "highest_filled_orbital": {"eV": 2.71, "percent_on_the_guest": 14}, "lowest_empty_orbital": {"eV": 4.68, "percent_on_the_guest": 2}}, "0": {"nearest_atoms_Å": {"O": [1.77, 1.82, 1.88, 1.99]}, "largest_move_of_a_host_atom_Å": 0.32, "the_cell's_moment_μB": 1, "moment_on_the_guest_μB": 0.0, "highest_filled_orbital": {"eV": 4.05, "percent_on_the_guest": 0}, "lowest_empty_orbital": {"eV": 4.72, "percent_on_the_guest": 2}}, "-1": {"nearest_atoms_Å": {"O": [1.96, 1.96, 1.98, 1.98]}, "largest_move_of_a_host_atom_Å": 0.26, "the_cell's_moment_μB": 0, "highest_filled_orbital": {"eV": 3.61, "percent_on_the_guest": 10}, "lowest_empty_orbital": {"eV": 4.8, "percent_on_the_guest": 1}}}}, "HSE06": {"moments_and_shares": "Hirshfeld's and Voronoi's, in our DFT code", "by_charge": {"+3": {"nearest_atoms_Å": {"O": [1.78, 1.81, 1.86, 1.88, 1.89]}, "largest_move_of_a_host_atom_Å": 0.4, "the_cell's_moment_μB": 0, "highest_filled_orbital": {"eV": -0.19, "percent_on_the_guest": 0}, "lowest_empty_orbital": {"eV": 5.79, "percent_on_the_guest": 2}}, "+1": {"nearest_atoms_Å": {"O": [1.77, 1.82, 1.89, 2.01]}, "largest_move_of_a_host_atom_Å": 0.31, "the_cell's_moment_μB": 0, "highest_filled_orbital": {"eV": 3.17, "percent_on_the_guest": 27}, "lowest_empty_orbital": {"eV": 5.82, "percent_on_the_guest": 8}}, "0": {"nearest_atoms_Å": {"O": [1.77, 1.82, 1.88, 1.99]}, "largest_move_of_a_host_atom_Å": 0.33, "the_cell's_moment_μB": 1, "moment_on_the_guest_μB": 0.01, "highest_filled_orbital": {"eV": 4.57, "percent_on_the_guest": 1}, "lowest_empty_orbital": {"eV": 5.84, "percent_on_the_guest": 9}}, "-1": {"nearest_atoms_Å": {"O": [1.97, 1.97, 1.98, 1.98]}, "largest_move_of_a_host_atom_Å": 0.27, "the_cell's_moment_μB": 0, "highest_filled_orbital": {"eV": 4.09, "percent_on_the_guest": 22}, "lowest_empty_orbital": {"eV": 5.96, "percent_on_the_guest": 3}}}}, "DD-RSH-CAM": {"moments_and_shares": "Hirshfeld's and Voronoi's, in our DFT code", "by_charge": {"+3": {"nearest_atoms_Å": {"O": [1.76, 1.8, 1.85, 1.86, 1.88]}, "largest_move_of_a_host_atom_Å": 0.41, "the_cell's_moment_μB": 0, "highest_filled_orbital": {"eV": -0.19, "percent_on_the_guest": 0}, "lowest_empty_orbital": {"eV": 6.93, "percent_on_the_guest": 1}}, "+1": {"nearest_atoms_Å": {"O": [1.75, 1.8, 1.87, 2.01]}, "largest_move_of_a_host_atom_Å": 0.31, "the_cell's_moment_μB": 0, "highest_filled_orbital": {"eV": 3.55, "percent_on_the_guest": 28}, "lowest_empty_orbital": {"eV": 6.92, "percent_on_the_guest": 9}}, "0": {"nearest_atoms_Å": {"O": [1.75, 1.82, 1.86, 2.0]}, "largest_move_of_a_host_atom_Å": 0.34, "the_cell's_moment_μB": 1, "moment_on_the_guest_μB": 0.01, "highest_filled_orbital": {"eV": 4.92, "percent_on_the_guest": 1}, "lowest_empty_orbital": {"eV": 6.95, "percent_on_the_guest": 9}}, "-1": {"nearest_atoms_Å": {"O": [1.96, 1.97, 1.98, 1.98]}, "largest_move_of_a_host_atom_Å": 0.27, "the_cell's_moment_μB": 0, "highest_filled_orbital": {"eV": 4.5, "percent_on_the_guest": 24}, "lowest_empty_orbital": {"eV": 7.05, "percent_on_the_guest": 3}}}}}, "structure": {"host": {"relaxed_in": "r²SCAN", "relaxed_by": "our DFT code", "cell": {"a": 5.113, "b": 5.182, "c": 5.295, "beta": 99.47}, "sites": [["Hf", "4e", 0.2237, 0.0419, 0.2917], ["O", "4e", 0.052, 0.7423, 0.5215], ["O", "4e", 0.4299, 0.1661, 0.6561]], "starting_structure": "a measured one from the Crystallography Open Database"}, "defect_in_r²SCAN": {"supercell_vectors_Å": [[5.978, -5.182, -5.23], [5.978, 5.182, -5.23], [3.385, 0.0, 10.441]], "the_16_nearest_atoms_from_the_guest_by_charge_Å": {"+3": [["O", -0.82, 1.42, 0.72], ["O", -0.2, -0.92, 1.55], ["O", -0.37, 0.58, -1.73], ["O", 0.2, -1.69, -0.81], ["O", 1.71, 0.81, -0.13], ["Hf", 1.65, -0.51, -1.88], ["Hf", -2.23, -0.01, 1.59], ["O", -2.61, -1.42, 0.05], ["Hf", -1.61, 2.24, -1.2], ["O", 2.59, -1.53, -0.04], ["Hf", 0.96, 2.65, 1.05], ["Hf", 1.03, -2.66, 1.01], ["O", 1.56, 1.14, 2.44], ["O", -3.14, 1.06, -0.17], ["O", 0.14, 3.22, -0.86], ["Hf", 3.16, -0.04, 1.46]], "+1": [["O", -1.26, 1.25, -0.07], ["O", -0.93, -1.24, 0.95], ["O", 0.88, 0.87, 1.44], ["O", 1.41, 0.99, -1.02], ["Hf", 0.89, -0.66, -2.43], ["Hf", 0.47, 2.64, 0.21], ["Hf", 0.46, -2.7, 0.07], ["Hf", 2.67, -0.26, 0.62], ["O", -0.88, 0.45, -2.64], ["Hf", -2.72, -0.2, 0.72], ["O", 1.48, -1.7, 1.85], ["O", -0.26, -2.29, -1.85], ["O", 2.26, -1.71, -0.87], ["Hf", -0.07, -0.63, 2.9], ["O", -1.79, 0.44, 2.53], ["Hf", -2.07, 1.99, -2.0]], "0": [["O", 1.31, -1.19, 0.12], ["O", 0.93, 1.28, -0.9], ["O", -0.89, -0.81, -1.44], ["O", -1.41, -0.92, 1.05], ["Hf", -0.48, -2.65, -0.1], ["Hf", -0.87, 0.73, 2.46], ["Hf", -2.66, 0.31, -0.58], ["Hf", -0.44, 2.76, -0.04], ["Hf", 2.74, 0.27, -0.66], ["O", 0.9, -0.38, 2.68], ["O", -1.47, 1.77, -1.81], ["Hf", 0.09, 0.7, -2.86], ["O", -2.23, 1.77, 0.91], ["O", 0.28, 2.34, 1.87], ["O", 1.81, -0.36, -2.49], ["Hf", 2.09, -1.92, 2.03]], "-1": [["O", 0.11, 0.89, -1.75], ["O", -0.11, -0.89, 1.75], ["O", -0.43, 1.72, 0.87], ["O", 0.43, -1.73, -0.86], ["Hf", 1.92, -0.19, -1.55], ["Hf", -1.92, 0.19, 1.56], ["Hf", -1.3, 2.31, -1.01], ["Hf", 1.3, -2.31, 1.01], ["O", -2.48, -1.42, 0.17], ["O", 2.48, 1.41, -0.17], ["O", -3.03, 1.31, -0.03], ["O", 3.03, -1.32, 0.03], ["Hf", 1.3, 2.85, 1.07], ["Hf", -1.3, -2.85, -1.06], ["O", -1.85, -1.35, -2.47], ["O", 1.85, 1.35, 2.47]]}}}, "notes": {"on all the methods": ["Charges from +3 to −1 were calculated, in a supercell of 72 atoms whose images lie 9.5 Å apart. There, at one mean-value k-point, away from Γ, VASP relaxed 91 defect structures with PBEsol, and then, with r²SCAN, the best at each charge that the defect held. A relaxation stops, often at its first step in the second functional, once it is predicted to gain under 4 meV more in the first or 8 meV in the second (16 after its first step), and that gain is counted. One that runs out of steps may have up to 50 meV left. The size correction (after Kumagai and Oba) uses a static permittivity of 15 to 20 by axis. Of the structures in PBEsol, 60 began from random places, at charges of +3, +2, +1, 0 and −1. Where PBEsol left other forms near the best there, the lowest few were relaxed in r²SCAN too. Last, seven in PBEsol began from the best structure of a nearby charge. That stage found no clearly lower state that is counted. After all that, one more structure was supplied, since other runs of ours suggested a lower state or a further stable charge. At 0 there was one from an earlier pass of this study, which the present one had replaced or dropped. That one was relaxed in r²SCAN in the first supercell and, if it was sound there, in the larger one, which decides. That lowered r²SCAN's own state by 0.23 eV at 0. No such find was supplied at other charges, whose changes in the larger supercell stay as they were.", "But for what was supplied, only its likeliest places and some random ones were calculated, so a lower one may have been missed.", "A guest that takes a host atom's site, and leaves that atom between the others, can count as this defect too, but the search often misses such forms. The values aren't compared with those of the two as separate defects, which may cost less.", "Only the nearest neighbours are listed, so longer bonds may be left out.", "Every value leaves out spin–orbit coupling, which in r²SCAN hardly changes the host's gap.", "The host was relaxed with its symmetry kept. On a coarser k-mesh that both codes took, VASP's gap with the supercell's PAW files differs from our DFT code's in HSE06 by −0.087 eV (−1.5%), and in DD-RSH-CAM by −0.165 eV (−2.4%). The conduction-band bottom is set by our DFT code's gap, so depths below it from VASP's cells would change by as much against VASP's own.", "DD-RSH-CAM's share of exact exchange comes from the electronic permittivity in r²SCAN, and wasn't made self-consistent. Fitted to the screening in the random-phase approximation on r²SCAN's bands, its inverse range is 1.51 Å⁻¹.", "The search can still miss a lower structure. In 91 settled defects of a random sample, twelve further random starting structures at each charge that they held lowered the least energy at some Fermi level by over 0.1 eV in 11, in r²SCAN's first supercell. The median of those falls was 0.4 eV (17% of the gap), and the largest 1.9 eV. Counting unstable charges too, 27 of 424 states fell by over 0.1 eV. This record's values include no such further random structures.", "To scale any error here, 0.1 eV is 1.8% of this crystal's gap in HSE06. The tests and other runs of ours that the methods' notes cite mostly used earlier builds of the programs."], "on r²SCAN": ["Aligned by the mean electrostatic potential, HSE06's valence-band top lies 0.70 eV below r²SCAN's, and its conduction-band bottom 0.43 eV above r²SCAN's, whose gap is 4.55 eV with the supercell's settings. Unless it is said below, a deep level stays put while those edges move, so its depth changes by that edge's shift.", "With r²SCAN, VASP also relaxed the states that are stable or nearly so in a larger supercell, of 144 atoms whose images lie 12.4 Å apart, and corrected them likewise. That changed their energies by −0.09 eV at +3, −0.06 eV at +2, −0.08 eV at +1, −0.11 eV at 0 and +0.03 eV at −1. The results include those changes, while the structures and the relaxation that follows a capture are the first cell's. Any other charge takes the change of the nearest one that was repeated. Counting from the valence-band top, the first cell alone gave (+3/+1) at 4.37 eV; (+1/0) at 5.17 eV; (0/−1) at 5.24 eV. A still larger cell might move (0/−1) by up to as much again, either way.", "The level (+3/+1) takes more than one electron at once (negative U), and there the charge +2 lies 0.17 eV higher.", "At a charge of +3, it has 5 O at 1.79 to 1.90 Å. At a charge of +1, it has 4 O at 1.78 to 2.00 Å. At a charge of 0, with one unpaired electron and 39% of the atoms' spin on one Hf, it has 4 O at 1.77 to 1.99 Å. At a charge of −1, it has 4 O at 1.97 Å.", "From its element at 0 K, whatever else that would form, it costs 0.35 eV less.", "At a charge of +1 the defect can capture a hole from the valence-band top, which frees 4.21 eV. The atoms then move, by 9.2 amu^½ Å in mass-weighted distance, and give 1.54 eV to phonons, so the emission peaks at 2.67 eV. Of that relaxation, 0.36 eV is the correction for the cell's size, mostly for the ions' polarisation beyond it. The motion and its forces are only those within the cell. Any error in HSE06's gap passes into these energies. So this capture's relaxation probably includes a step from one well to another, which one pair of parabolas doesn't describe, and no phonon energy, Huang–Rhys factor, barrier or width is given. This capture is at the level (+2/+1), 4.21 eV above the valence-band top and 1.48 eV below the conduction-band bottom. That isn't among the levels above, since the state at a charge of +2 misses being stable by 0.17 eV where it comes nearest. In that state, with one unpaired electron and 57% of the atoms' spin on one Hf, it has 5 O at 1.83 to 1.97 Å. The hole is taken from its band's edge, though by this method it first traps itself in this crystal, by 0.40 eV, which would lower the zero-phonon line by as much. In our tests of an earlier version of this method in GaN, emission peaks were 0.15 to 0.9 eV too low, or 4 to 26% of its gap.", "O₂ is taken as no richer than at 1000 K and 1 bar, and all else is at 0 K. With the Fermi level less than 2.85 eV above the valence-band top its energy is below zero, so it would form until it had pushed the Fermi level back.", "The size correction reaches 1.6 eV in the first supercell, so the energy at a charge of +3 is less sure. The level (0/−1) lies inside r²SCAN's own conduction band, and would leave the gap if it moved with that edge to HSE06's. HSE06 often makes so wide a gap too narrow, by a few tenths of an eV or, in the widest, by over 2 eV, so levels may lie further from one edge or both than is given, and one just inside the true gap may be missed. The edges' error also passes into the formation energies of charged states, and of those with a shallow or localised carrier.", "The chemical potentials rest on energies at 0 K in r²SCAN, by our DFT code, of the elements, the host and any competing phases, each relaxed within its symmetry and searched for lower magnetic states in small cells. Those phases were picked from lists of known and predicted crystals by earlier calculations and learned potentials' estimates, so one may have been missed. Unmeasured cells that seem to be only the host with a little of the guest weren't counted.", "Between the charges +1 and 0 this Al's Bader charge changes by only 0.03 e, so the carriers that make that difference probably lie mostly on the host's atoms.", "Between the charges 0 and −1 this Al's Bader charge changes by only 0.01 e, so the carriers that make that difference probably lie mostly on the host's atoms."], "on HSE06": ["Our DFT code then relaxed the perfect cell and six of the defect's structures in HSE06, on the same lattice. The perfect cell's atoms hardly moved. The valence-band top and the gap of 5.72 eV are HSE06's by our DFT code for the crystal's own cell, whose atoms were relaxed likewise, but on a k-mesh and with its symmetry kept. That widened the gap by 0.04 eV.", "At each structure's end our DFT code searched for a lower electronic state, with the net spin free. The atoms were held in that search, so it can miss a state that is lower only once they have moved. For the states that count it found none more than 0.03 eV lower.", "Last, this hybrid relaxed the defect straight from each supplied structure. At 0 that gave the state that counts, whose gain on relaxing is from there.", "With r²SCAN, VASP also relaxed the states that are stable or nearly so in a larger supercell, of 144 atoms whose images lie 12.4 Å apart, and corrected them likewise. That changed their energies by −0.09 eV at +3, −0.06 eV at +2, −0.08 eV at +1, −0.11 eV at 0 and +0.03 eV at −1. HSE06 wasn't run in that cell, and its energies at those charges are given the same changes. A still larger cell might move a level by up to as much again, either way. Any other charge takes the change of the nearest one that was repeated.", "As the Fermi level rises through the gap, the defect's charge goes from +3 to +1, then 0, then −1. (+3/+1) lies 4.44 eV above the valence-band top and 1.29 eV below the conduction-band bottom. It takes more than one electron at once (negative U), and there the charge +2 lies 0.20 eV higher. (+1/0) lies 5.30 eV above the valence-band top and 0.42 eV below the conduction-band bottom. (0/−1) lies 5.50 eV above the valence-band top and 0.23 eV below the conduction-band bottom.", "Counting from the valence-band top, the study from r²SCAN's energies, in HSE06's gap of 5.68 eV on r²SCAN's structure, has (+3/+1) at 4.37 eV; (+1/0) at 5.14 eV; (0/−1) at 5.38 eV.", "At a charge of +3, it has 5 O at 1.78 to 1.89 Å. At a charge of +1, it has 4 O at 1.77 to 2.01 Å. At a charge of 0, with one unpaired electron and 49% of the atoms' spin on two Hf, it has 4 O at 1.77 to 1.99 Å. At a charge of −1, it has 4 O at 1.97 Å.", "The defect's own relaxation in HSE06 gained 0.01 eV at +3, 0.01 eV at +2, 0.01 eV at +1, 0.02 eV at 0 and 0.01 eV at −1.", "The following capture's numbers are only for information, and aren't settled, since one of its two states isn't counted as stable. At a charge of +1 the defect can capture a hole from the valence-band top, which frees 4.23 eV. The atoms then move, by 9.2 amu^½ Å in mass-weighted distance, and give 1.56 eV to phonons, so the emission peaks at 2.68 eV. Of that relaxation, 0.36 eV is the correction for the cell's size, mostly for the ions' polarisation beyond it. The motion and its forces are only those within the cell. Any error in HSE06's gap passes into these energies. So this capture's relaxation probably includes a step from one well to another, which one pair of parabolas doesn't describe, and no phonon energy, Huang–Rhys factor, barrier or width is given. This capture is at the level (+2/+1), 4.23 eV above the valence-band top and 1.49 eV below the conduction-band bottom. That isn't among the levels above, since the state at a charge of +2 misses being stable by 0.20 eV where it comes nearest. In that state, with one unpaired electron and 59% of the atoms' spin on one Hf and one Al, it has 5 O at 1.83 to 1.97 Å.", "The charge 0 is stable by only 0.10 eV, which is within this method's error, so it may not be stable at all. HSE06 often makes so wide a gap too narrow, by a few tenths of an eV or, in the widest, by over 2 eV, so levels may lie further from one edge or both than is given, and one just inside the true gap may be missed."], "on DD-RSH-CAM": ["Our DFT code then relaxed the perfect cell and six of the defect's structures in DD-RSH-CAM, on the same lattice. The perfect cell's atoms moved by up to 0.02 Å, which gained 0.04 eV, and the defect's structures were given the same moves beforehand. The valence-band top and the gap of 6.84 eV are DD-RSH-CAM's by our DFT code for the crystal's own cell, whose atoms were relaxed likewise, but on a k-mesh and with its symmetry kept. That widened the gap by 0.09 eV. DD-RSH-CAM's share of exact exchange falls from 100% at short range to 22% at long range, which is the inverse of the crystal's electronic permittivity, and is half way between at 0.3 Å. Where a band edge is made of d levels whose shell isn't full, DD-RSH-CAM's gap can be far too wide: by 1 to 3 eV in the monoxides from MnO to NiO (Liu et al., 2020, J. Phys.: Condens. Matter 32, 015502). In our tests it is 0.7 eV too wide in TiO₂, whose shell is empty, and in LiCoO₂, whose cobalt has no moment, it is 6.5 eV where HSE06 gives 4.2.", "At each structure's end our DFT code searched for a lower electronic state, with the net spin free. The atoms were held in that search, so it can miss a state that is lower only once they have moved. For the states that count it found none more than 0.03 eV lower.", "Last, this hybrid relaxed the defect straight from each supplied structure. At 0 that gave the state that counts, whose gain on relaxing is from there.", "With r²SCAN, VASP also relaxed the states that are stable or nearly so in a larger supercell, of 144 atoms whose images lie 12.4 Å apart, and corrected them likewise. That changed their energies by −0.09 eV at +3, −0.06 eV at +2, −0.08 eV at +1, −0.11 eV at 0 and +0.03 eV at −1. DD-RSH-CAM wasn't run in that cell, and its energies at those charges are given the same changes. A still larger cell might move a level by up to as much again, either way. Any other charge takes the change of the nearest one that was repeated.", "As the Fermi level rises through the gap, the defect's charge goes from +3 to +1, then 0, then −1. (+3/+1) lies 5.21 eV above the valence-band top and 1.64 eV below the conduction-band bottom. It takes more than one electron at once (negative U), and there the charge +2 lies 0.24 eV higher. (+1/0) lies 6.07 eV above the valence-band top and 0.77 eV below the conduction-band bottom. (0/−1) lies 6.31 eV above the valence-band top and 0.54 eV below the conduction-band bottom.", "Counting from the valence-band top, the study from r²SCAN's energies, in HSE06's gap of 5.7 eV, has (+3/+1) at 4.37 eV; (+1/0) at 5.14 eV; (0/−1) at 5.38 eV. That puts (+3/+1) 1.31 eV, (+1/0) 0.55 eV and (0/−1) 0.30 eV below HSE06's conduction-band bottom.", "At a charge of +3, it has 5 O at 1.76 to 1.88 Å. At a charge of +1, it has 4 O at 1.75 to 2.01 Å. At a charge of 0, with one unpaired electron and 49% of the atoms' spin on two Hf, it has 4 O at 1.75 to 2.00 Å. At a charge of −1, it has 4 O at 1.97 Å.", "The defect's own relaxation in DD-RSH-CAM gained 0.04 eV at +3, 0.03 eV at +2, 0.03 eV at +1, 0.04 eV at 0 and 0.01 eV at −1.", "The following capture's numbers are only for information, and aren't settled, since one of its two states isn't counted as stable. At a charge of +1 the defect can capture a hole from the valence-band top, which frees 4.97 eV. The atoms then move, by 9.3 amu^½ Å in mass-weighted distance, and give 1.60 eV to phonons, so the emission peaks at 3.37 eV. Of that relaxation, 0.36 eV is the correction for the cell's size, mostly for the ions' polarisation beyond it. The motion and its forces are only those within the cell. Any error in DD-RSH-CAM's gap passes into these energies. So this capture's relaxation probably includes a step from one well to another, which one pair of parabolas doesn't describe, and no phonon energy, Huang–Rhys factor, barrier or width is given. This capture is at the level (+2/+1), 4.97 eV above the valence-band top and 1.87 eV below the conduction-band bottom. That isn't among the levels above, since the state at a charge of +2 misses being stable by 0.24 eV where it comes nearest. In that state, with one unpaired electron and 60% of the atoms' spin on one Hf and one Al, it has 5 O at 1.81 to 1.96 Å.", "The charge 0 is stable by only 0.12 eV, which is within this method's error, so it may not be stable at all."]}, "run_times": ["HSE06 single point, with a search for lower states, in our DFT code (72 atoms): 22 s on one H100.", "HSE06 relaxation, with a search for lower states, in our DFT code (72 atoms): 14 s on one H100.", "HSE06 band edges of the host in our DFT code (12 atoms): 18 s on 16 vCPUs (AMD EPYC).", "HSE06 relaxation of the host's own cell in our DFT code (12 atoms): 77 s on 8 vCPUs (AMD EPYC).", "HSE06 band edges of the host in our DFT code (12 atoms): 34 s on 8 vCPUs (AMD EPYC).", "HSE06 relaxation, with a search for lower states, in our DFT code, 7 runs (73 atoms): 571 to 1,577 s each on 8 vCPUs (AMD EPYC, Intel Xeon).", "DD-RSH-CAM single point, with a search for lower states, in our DFT code (72 atoms): 31 s on one H100.", "DD-RSH-CAM relaxation, with a search for lower states, in our DFT code (72 atoms): 22 s on one H100.", "DD-RSH-CAM band edges of the host in our DFT code (12 atoms): 44 s on 16 vCPUs (AMD EPYC).", "DD-RSH-CAM relaxation of the host's own cell in our DFT code (12 atoms): 110 s on 8 vCPUs (AMD EPYC).", "DD-RSH-CAM band edges of the host in our DFT code (12 atoms): 155 s on 8 vCPUs (Intel Xeon).", "DD-RSH-CAM relaxation, with a search for lower states, in our DFT code, 7 runs (73 atoms): 925 to 1,945 s each on 8 vCPUs (AMD EPYC).", "HSE06 single point, with a search for lower states, in our DFT code (73 atoms): 23 s on one H200.", "DD-RSH-CAM single point, with a search for lower states, in our DFT code (73 atoms): 39 s on one H200.", "HSE06 single point of a reference in our DFT code (1 atoms): 11 s on 8 vCPUs (AMD EPYC).", "r²SCAN single point, with a search for lower states, in our DFT code, 5 runs (72 to 73 atoms): 40 to 109 s each on 8 vCPUs (AMD EPYC).", "r²SCAN single point of a reference in our DFT code (1 atoms): 3 s on 8 vCPUs (AMD EPYC).", "G₀W₀ of the host in our DFT code (12 atoms): 7 s on 32 vCPUs (AMD EPYC).", "G₀W₀ of a doped supercell in our DFT code, 3 runs (73 atoms): 67 to 70 s each on 16 vCPUs (AMD EPYC)."]}